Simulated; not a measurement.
{"formula": "Ni2CuAl", "space_group": "P4/mmm", "property": "Bader charges", "method": {"name": "r²SCAN, with Bader's analysis of the density", "program": "our DFT code", "known_error": "In our tests on over 100 crystals, our DFT code's and VASP's mean charges of an element differed by 0.01 e in the median, and by about 0.3 e at most, in perchlorates, where our DFT code's match a calculation with all the electrons."}, "notes": ["A Bader charge is not an oxidation state: in a salt it's usually smaller, and in an alloy it also counts how the atoms share the space.", "Our own script averages the atoms' charges, and gives any maximum of the density on a bond between two like atoms of a non-metal or metalloid to those atoms.", "Electrons between the atoms, as in an electride, count as an atom's unless the density has a maximum there."], "values": {"mean_charges_e": {"Ni": -0.79, "Cu": -0.36, "Al": 1.94}, "mean_basin_volumes_Å3": {"Ni": 13.6, "Cu": 12.1, "Al": 5.5}}, "structure": {"cell": {"a": 3.667, "c": 3.332}, "sites": [["Ni", "2e", 0, 0.5, 0.5], ["Cu", "1a", 0, 0, 0], ["Al", "1c", 0.5, 0.5, 0]], "relaxed_in": "r²SCAN", "starting_structure": "a calculated one from the Open Quantum Materials Database"}, "ground_state": {"method": "r²SCAN", "program": "our DFT code", "energy_above_hull_meV_per_atom": 0, "magnetic_order": "none"}, "run_times": {"this_property": ["Our DFT code, r²SCAN single point with Bader charges (4 atoms, 4,536 k-points): 30 s on 4 vCPUs (AMD EPYC)."]}}